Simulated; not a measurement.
{"material": "amorphous SiO₂/largely crystalline HfO₂ with an oxide layer of 50% Gd and 50% Yb", "family": "dipole layers between amorphous silica and largely crystalline hafnia", "design": {"dopant": "Gd", "codopant": "Yb", "share": 50}, "added_cations_1e14_per_cm2": {"Gd": 3.63, "Yb": 3.63}, "method": "Learned potentials made this structure. NEP89 quenched the two films, and PET-MAD relaxed them, and then, with every mass set to 25 u, melted the middle of the stack at 5000 K, held it at 3200 K for 4.5 ps, cooled it to 1400 K in 9 ps and then to 100 K, and relaxed it. r²SCAN in VASP at 420 eV (PAW, Γ point, dipole correction) then relaxed it for up to 12 steps, towards 0.12 eV/Å. Atoms tagged 0 stayed where the potentials put them, and those tagged 2 moved as one body. A threshold shift is the vacuum step of a blank, which is the same stack with a layer of HfO₂, less this stack's. The learned potential is poor for open 4f shells, so it melted Y in place of Gd, and only the DFT relaxation tells the two apart. There Gd is trivalent, with its 4f electrons held in the core, so their levels are left out of the gap. The learned potential is poor for open 4f shells, so it melted Lu in place of Yb, and only the DFT relaxation tells the two apart. There Yb is trivalent, with its 4f electrons held in the core, so their levels are left out of the gap. Our DFT code has no PAW file of Eu, Gd or Yb with 4f in the core, so VASP calculated these cells. The undoped ones are our DFT code's.", "check_against_measurements": "This method missed its check: for six elements, differences between mean shifts were 0.32 V off, where 0.25 was allowed and predicting no change gives 0.44. That supports a large change's direction, and not its size. The other quantities are unchecked. Measured with Gd alone, in other stacks: about −0.35 V from a cap of unknown dose, though +0.11 V without the gate's silicon overlayer (Caraveo-Frescas et al., Applied Physics Letters, 2012). No measured shift was compared for Yb.", "limits": "There is no silicon channel, gate metal or fixed charge, and the layer was put at the interface by hand. The potentials have no explicit long-range electrostatics. PET-MAD's energies favour large dipoles more than r²SCAN's do, so it probably exaggerates differences between layers. The slab's free faces can set its gap. The melt's height is fixed by an assumed volume for each oxide, which the added thickness mostly repeats.", "note": "This is one small glass. Its step scatters from glass to glass by 0.6 to 1.2 V, depending on the layer, so only the mean of many is a prediction. A state's shares are of its weight inside VASP's PAW spheres, and another division would give other shares.", "zero_of_the_shifts": "The blank only adds HfO₂ to HfO₂, which should shift nothing, yet its vacuum step lies 0.26 ± 0.05 V from that of the stack with no layer, for an unknown cause. So the zero of these shifts is unsure by about that much, and those from the blank were mostly more negative than the measured ones.", "threshold_shift_of_all_cells_V": {"mean": -0.424, "standard_error": 0.083, "cells": 128, "mean_from_the_stack_with_no_layer": -0.159}, "r2SCAN": {"vacuum_step_hafnia_less_silica_eV": -1.113, "slab_gap_eV": 4.357, "highest_filled_state_shares": {"O": 0.94, "Si": 0.0, "Hf": 0.06, "Gd": 0.0, "Yb": 0.0}, "lowest_empty_state_shares": {"O": 0.13, "Si": 0.0, "Hf": 0.86, "Gd": 0.01, "Yb": 0.0}, "threshold_shift_V": -0.447, "largest_force_left_eV_per_angstrom": 0.287, "dopants": {"Gd": {"effective_coordination_number": 5.2, "oxygen_bond_angstrom": 2.286, "share_of_its_oxygens_on_Si": 0.62, "share_of_its_oxygens_on_Hf": 0.52}, "Yb": {"effective_coordination_number": 5.13, "oxygen_bond_angstrom": 2.198, "share_of_its_oxygens_on_Si": 0.61, "share_of_its_oxygens_on_Hf": 0.44}}, "Si_O_Si_bridges": 38, "oxygens_on_one_Si": 21, "O_O_bonds": 0}, "structure_from_the_learned_potentials": {"cell_angstrom": [10.5, 10.5, 29.0], "elements": "O O Si O O O O Si Si O O Si O O O Si O O Si Si Si O O Si O O O Si O O Si Si O O O O O Si Si O O O Si Si O O Si O O Si O O O O O O O O O Si O Si Si O O O O Si Si O O Si O Hf O Hf O Hf Hf O O Hf Hf O O O O Hf O O O O O O O Hf O Hf O Hf O Hf O O Hf O O Hf O O O Hf O Hf O O O O O Hf O O O Hf O O O O Hf Hf O Hf Hf Hf O O O Hf O O O O O Hf Gd O O O O Yb O O O Gd Gd O Gd O Yb Yb O O Yb O", "tags": "01110100010100111001001000001100110001001010111011101010000110101111011111221112112122221122211211111212211122222222111112111212122112122221122211111111111111111111", "positions_angstrom": [[2.293, 9.936, 7.152], [7.974, 0.556, 9.737], [5.067, 7.684, 13.581], [3.7, 2.561, 10.22], [10.026, 10.475, 7.357], [0.558, 5.774, 13.446], [7.614, 9.796, 6.048], [3.198, 8.731, 6.558], [0.568, 2.601, 8.625], [10.349, 0.907, 16.109], [9.346, 1.275, 5.26], [5.753, 10.276, 12.196], [1.461, 1.271, 8.633], [9.196, 4.045, 5.392], [4.711, 6.281, 12.824], [6.425, 6.304, 9.797], [1.215, 7.395, 15.648], [6.15, 9.936, 8.204], [1.002, 10.329, 8.052], [7.488, 4.061, 11.847], [3.392, 6.002, 7.434], [3.493, 7.612, 7.711], [6.544, 7.614, 14.168], [0.441, 7.893, 5.758], [5.853, 1.203, 6.242], [0.282, 7.858, 7.399], [1.754, 5.787, 7.5], [6.083, 5.442, 6.7], [8.891, 6.981, 13.915], [5.551, 0.121, 10.62], [0.398, 6.431, 8.21], [9.341, 2.633, 6.181], [4.902, 6.771, 10.266], [6.825, 4.874, 10.576], [2.081, 8.043, 5.486], [0.166, 2.857, 7.083], [4.703, 9.292, 6.076], [3.17, 3.911, 9.609], [6.062, 10.117, 6.588], [10.09, 9.16, 5.176], [0.521, 3.143, 14.867], [6.029, 2.026, 8.703], [3.869, 6.385, 11.433], [9.2, 10.286, 5.952], [0.798, 9.574, 9.536], [1.522, 3.747, 9.362], [1.917, 3.68, 14.279], [9.614, 5.577, 7.614], [10.033, 0.7, 11.281], [1.341, 0.393, 16.516], [9.745, 2.592, 9.531], [6.267, 6.156, 8.142], [1.872, 3.606, 12.655], [4.55, 5.86, 6.233], [4.962, 8.866, 12.448], [10.116, 6.56, 5.246], [7.469, 5.895, 5.926], [5.995, 3.833, 6.703], [8.076, 2.392, 7.161], [6.402, 0.558, 9.337], [4.97, 1.026, 12.884], [9.087, 5.544, 6.037], [8.932, 1.598, 10.517], [3.85, 4.76, 8.404], [10.46, 8.732, 12.059], [0.39, 6.425, 9.781], [7.453, 7.388, 10.385], [0.602, 9.941, 11.134], [6.465, 2.39, 7.186], [8.922, 4.842, 12.327], [3.172, 4.998, 10.862], [9.488, 5.493, 13.757], [8.242, 2.738, 17.639], [4.285, 9.481, 16.156], [4.565, 0.627, 21.814], [8.057, 1.889, 23.393], [7.265, 10.07, 12.713], [4.198, 5.823, 19.494], [3.295, 3.302, 16.649], [6.303, 3.04, 23.822], [2.451, 4.786, 15.458], [6.336, 8.778, 18.686], [9.803, 4.474, 22.291], [10.489, 6.868, 18.182], [4.564, 5.876, 21.809], [9.81, 0.598, 23.767], [1.054, 0.632, 21.81], [4.559, 7.136, 23.39], [1.944, 10.393, 11.931], [3.231, 2.653, 14.564], [9.813, 8.289, 23.82], [8.06, 8.605, 22.007], [4.562, 8.603, 22.002], [6.221, 10.1, 20.193], [9.77, 4.615, 20.064], [4.558, 1.889, 23.393], [2.615, 1.954, 19.67], [9.322, 2.689, 15.874], [5.516, 0.226, 15.406], [6.382, 3.635, 18.007], [8.868, 8.432, 16.304], [1.055, 1.889, 23.392], [6.097, 8.419, 16.671], [1.054, 3.356, 22.0], [1.056, 7.14, 23.387], [10.402, 1.956, 19.457], [5.347, 3.04, 16.319], [1.085, 3.597, 19.601], [6.314, 0.598, 23.765], [4.557, 3.35, 21.998], [2.806, 5.847, 23.752], [9.81, 9.726, 22.294], [8.053, 5.882, 21.81], [2.806, 4.47, 22.288], [8.054, 3.355, 22.002], [1.048, 5.88, 21.807], [0.954, 9.941, 17.855], [2.708, 4.647, 20.247], [2.358, 1.571, 17.016], [1.543, 6.21, 17.099], [6.497, 4.626, 19.99], [2.807, 8.287, 23.818], [2.88, 9.911, 20.214], [4.415, 0.788, 19.734], [5.618, 7.19, 19.502], [6.308, 5.847, 23.766], [8.148, 7.768, 19.145], [6.307, 8.288, 23.824], [9.683, 8.682, 18.14], [6.313, 9.722, 22.296], [8.065, 0.631, 21.812], [1.18, 0.382, 19.715], [8.136, 5.79, 19.587], [6.306, 4.474, 22.293], [9.886, 9.845, 20.017], [9.805, 3.04, 23.82], [2.807, 0.597, 23.761], [8.059, 7.136, 23.394], [2.806, 3.038, 23.818], [1.515, 4.157, 17.761], [7.936, 10.184, 17.964], [1.059, 8.606, 21.996], [9.804, 5.848, 23.762], [2.81, 9.722, 22.293], [8.27, 8.21, 12.172], [6.525, 3.836, 13.1], [3.908, 8.056, 14.669], [7.89, 1.679, 15.021], [7.468, 5.421, 17.67], [7.71, 6.75, 15.782], [2.284, 9.992, 15.532], [4.579, 10.02, 18.112], [8.917, 4.738, 15.11], [8.187, 1.183, 19.531], [3.057, 1.738, 12.095], [2.47, 7.087, 11.882], [1.625, 8.109, 13.731], [8.007, 2.571, 11.404], [1.051, 5.346, 11.416], [7.564, 10.128, 15.83], [4.41, 4.395, 18.102], [3.046, 6.805, 18.206], [5.877, 2.29, 14.375], [5.977, 2.024, 19.168]]}, "structure_after_r2SCAN": {"cell_angstrom": [10.5, 10.5, 29.0], "elements": "O O Si O O O O Si Si O O Si O O O Si O O Si Si Si O O Si O O O Si O O Si Si O O O O O Si Si O O O Si Si O O Si O O Si O O O O O O O O O Si O Si Si O O O O Si Si O O Si O Hf O Hf O Hf Hf O O Hf Hf O O O O Hf O O O O O O O Hf O Hf O Hf O Hf O O Hf O O Hf O O O Hf O Hf O O O O O Hf O O O Hf O O O O Hf Hf O Hf Hf Hf O O O Hf O O O O O Hf Gd O O O O Yb O O O Gd Gd O Gd O Yb Yb O O Yb O", "tags": "01110100010100111001001000001100110001001010111011101010000110101111011111221112112122221122211211111212211122222222111112111212122112122221122211111111111111111111", "positions_angstrom": [[2.293, 9.936, 7.152], [8.018, 0.548, 9.666], [4.974, 7.738, 13.492], [3.657, 2.561, 10.223], [10.026, 10.475, 7.357], [0.479, 5.473, 13.486], [7.614, 9.796, 6.048], [3.198, 8.731, 6.558], [0.568, 2.601, 8.625], [10.111, 0.952, 15.789], [9.346, 1.275, 5.26], [5.644, 10.366, 12.211], [1.461, 1.271, 8.633], [9.196, 4.045, 5.392], [4.625, 6.331, 12.755], [6.357, 6.322, 9.771], [1.018, 7.663, 15.359], [6.15, 9.936, 8.204], [1.002, 10.329, 8.052], [7.405, 4.066, 11.731], [3.392, 6.002, 7.434], [3.493, 7.612, 7.711], [6.484, 7.674, 14.006], [0.441, 7.893, 5.758], [5.853, 1.203, 6.242], [0.282, 7.858, 7.399], [1.754, 5.787, 7.5], [6.083, 5.442, 6.7], [8.874, 6.935, 13.75], [5.645, 0.11, 10.622], [0.398, 6.431, 8.21], [9.341, 2.633, 6.181], [4.82, 6.782, 10.204], [6.759, 4.869, 10.464], [2.081, 8.043, 5.486], [0.166, 2.857, 7.083], [4.703, 9.292, 6.076], [3.149, 3.912, 9.604], [6.062, 10.117, 6.588], [10.09, 9.16, 5.176], [0.333, 3.247, 14.816], [6.029, 2.026, 8.703], [3.779, 6.413, 11.369], [9.2, 10.286, 5.952], [0.776, 9.573, 9.514], [1.505, 3.772, 9.325], [1.539, 4.01, 14.042], [9.614, 5.577, 7.614], [10.012, 0.752, 11.259], [1.146, 0.569, 16.21], [9.741, 2.633, 9.524], [6.267, 6.156, 8.142], [1.512, 3.57, 12.425], [4.55, 5.86, 6.233], [4.845, 8.945, 12.385], [10.116, 6.56, 5.246], [7.469, 5.895, 5.926], [5.995, 3.833, 6.703], [8.076, 2.392, 7.161], [6.43, 0.562, 9.32], [4.812, 1.134, 12.766], [9.087, 5.544, 6.037], [8.905, 1.631, 10.472], [3.85, 4.76, 8.404], [10.334, 8.745, 11.961], [0.321, 6.498, 9.766], [7.36, 7.413, 10.373], [0.508, 9.945, 11.081], [6.465, 2.39, 7.186], [8.846, 4.814, 12.197], [3.103, 5.005, 10.85], [9.354, 5.41, 13.657], [7.93, 2.967, 17.393], [4.125, 9.624, 15.986], [4.254, 0.95, 21.454], [7.746, 2.211, 23.033], [7.106, 10.154, 12.896], [4.001, 6.116, 19.185], [2.999, 3.547, 16.37], [5.992, 3.362, 23.462], [2.234, 5.07, 15.226], [6.176, 9.031, 18.392], [9.492, 4.797, 21.93], [10.35, 7.179, 17.833], [4.253, 6.199, 21.448], [9.499, 0.921, 23.407], [0.743, 0.955, 21.449], [4.248, 7.459, 23.03], [1.841, 10.335, 11.934], [2.978, 2.973, 14.316], [9.502, 8.612, 23.46], [7.749, 8.927, 21.647], [4.251, 8.926, 21.641], [5.956, 10.368, 19.866], [9.44, 4.93, 19.732], [4.247, 2.211, 23.033], [2.354, 2.273, 19.353], [9.101, 2.769, 15.721], [5.3, 0.392, 15.207], [6.064, 3.875, 17.743], [8.7, 8.631, 15.971], [0.744, 2.212, 23.032], [5.903, 8.592, 16.423], [0.743, 3.679, 21.64], [0.745, 7.462, 23.027], [10.164, 2.285, 19.014], [5.042, 3.212, 16.114], [0.789, 3.942, 19.282], [6.003, 0.921, 23.404], [4.246, 3.673, 21.638], [2.495, 6.17, 23.392], [9.499, 10.049, 21.933], [7.742, 6.205, 21.45], [2.494, 4.792, 21.928], [7.743, 3.678, 21.642], [0.738, 6.202, 21.447], [0.79, 10.141, 17.564], [2.438, 4.995, 19.892], [2.085, 1.791, 16.739], [1.421, 6.507, 16.811], [6.132, 4.871, 19.694], [2.496, 8.609, 23.458], [2.576, 10.227, 19.874], [4.125, 1.054, 19.404], [5.58, 7.363, 19.215], [5.997, 6.17, 23.406], [7.99, 8.023, 18.78], [5.996, 8.611, 23.463], [9.493, 8.952, 17.789], [6.002, 10.045, 21.936], [7.754, 0.954, 21.451], [0.906, 0.722, 19.36], [7.756, 6.096, 19.299], [5.995, 4.796, 21.932], [9.62, 10.178, 19.662], [9.494, 3.363, 23.46], [2.496, 0.92, 23.4], [7.748, 7.459, 23.034], [2.495, 3.361, 23.458], [1.258, 4.472, 17.466], [7.698, 10.381, 17.605], [0.748, 8.929, 21.636], [9.493, 6.171, 23.402], [2.499, 10.045, 21.933], [8.142, 8.264, 12.155], [6.415, 3.928, 12.964], [3.819, 8.125, 14.567], [7.656, 1.845, 14.817], [7.196, 5.623, 17.399], [7.633, 6.86, 15.619], [2.159, 10.211, 15.234], [4.359, 10.208, 17.866], [8.678, 4.752, 14.991], [7.918, 1.431, 19.174], [2.823, 1.815, 12.104], [2.375, 7.111, 11.805], [1.655, 8.476, 13.548], [7.906, 2.559, 11.321], [0.957, 5.372, 11.34], [7.353, 10.242, 15.381], [4.143, 4.707, 17.78], [2.939, 7.173, 17.878], [5.638, 2.46, 14.247], [5.662, 2.28, 18.872]]}, "run_times": ["melt and quench of 2 cells with the learned potential PET-MAD, 64 runs (164 atoms): 2,868 to 4,470 s each on 4 vCPUs (AMD EPYC, Intel Xeon).", "r²SCAN relaxation in VASP, 128 runs (164 atoms): 917 to 5,126 s each on 16 vCPUs (AMD EPYC, Intel Xeon).", "HSE06 single point in VASP, 4 runs (164 atoms): 1,371 to 2,022 s each on 16 vCPUs (AMD EPYC, Intel Xeon)."]}